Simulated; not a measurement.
{"material": "monolayer TiS₃ on Al(111)", "family": "contacts to monolayer semiconductors", "design": {"channel": "TiS3", "contact": "Al", "face": null}, "system": "monolayer TiS₃ on Al(111)", "channel": "TiS₃", "contact": "Al", "contact_structure": "fcc", "contact_face": "(111)", "method": "One unstrained sheet on a slab of the contact, relaxed in r²SCAN+rVV10 by our DFT code, with 0.1 eV of Gaussian smearing, from a structure that the learned potential PET-MAD had chosen and relaxed. The Fermi level and the electrostatic potential are from r²SCAN+rVV10 single points in our DFT code. The work of separation is from r²SCAN+rVV10 single points on the whole and its two parts, in our DFT code. The free sheet's HSE06 band edges, from our DFT code, with corrections for spin–orbit coupling and the k-mesh from r²SCAN+rVV10 in VASP 6.6.1 (our patched build), are placed by the electrostatic potential at the sheet's innermost atoms. The values are the cells' weighted mean. The sheet can shift the work function even of this contact's underside, so that is taken from a single point on each bare slab, with the contact's atoms left in place, in r²SCAN+rVV10 in our DFT code. The change in the vacuum level is counted from that bare underside too, so it includes any change that the sheet makes by moving the contact's top atoms.", "check_against_measurements": {"summary": "Against published spectra of 18 monolayers on clean conductors (such as those of Bruix et al.), hole barriers were 0.20 eV off (root mean square, and 0.64 at worst), and the change from one channel to another 0.13 eV off, while three monolayer transistors' electron barriers (Xing et al. and Liu et al.) were 0.16 to 0.63 eV under the calculated ones. The change from one contact to another is much less sure: in those spectra it was 0.23 eV off, no better than predicting no change (0.20), and in devices, mostly of thicker flakes that were calculated as one sheet, it was 0.34 eV off against 0.42, a gain that rests on one laboratory's series, with only 5 of 14 large calculated changes measured at half their size or more. One more measured contact gave no result, as its relaxation didn't settle. A later comparison, with one spectrum each of MoSSe, WSSe, PtTe₂, phosphorene, arsenene and PbI₂ (such as that of Sakano et al.), was worse: their hole barriers were 0.38 eV off (0.73 for phosphorene), and a change of channel 0.41 eV, against 0.73 for predicting none. Beyond those, only the dichalcogenides of Mo and W, PtSe₂, InSe and GaSe were compared. The other properties, the metallic compounds and most of the other contacts weren't.", "properties": {"electron barrier": {"bar": "missed, with an error of 0.23 eV in a change of contact in spectra, against 0.20 for predicting no change, though it met the bar in devices and, over all the spectra, for a change of channel", "least_change_taken_as_resolved": "0.45 eV"}, "hole barrier": {"bar": "missed, with an error of 0.23 eV in a change of contact in spectra, against 0.20 for predicting no change, though it met the bar in devices and, over all the spectra, for a change of channel", "least_change_taken_as_resolved": "0.45 eV"}}, "failed": {"a barrier's change between two contacts, against spectra": "an error in a change of 0.23 eV, against a bar of 0.40 and 0.20 for predicting no change, though it beat that against devices"}}, "limits": "This is an ideal, clean and static contact to an undoped sheet, unlike a metal that is evaporated straight onto one. The free sheet's edges are moved rigidly, which leaves out the contact's screening of the gap and the mixing of their states. Barriers read from transistors can be far lower. Only pure Fe, Co and Ni have spin, and no charge density wave is looked for, though a contact's free top layer can relax into one. A thin slab's work function and the change in its vacuum level swing with its thickness, and the sheet can settle differently on each slab. Here the two slabs' changes are 0.03 eV apart (0.8% of the work function).", "caution": "Some of these results are doubtful; see the notes after them.", "definitions": "The electron barrier is the sheet's conduction edge less the Fermi level, and the hole barrier the Fermi level less its valence edge. The spacing is between the two facing planes of atoms. The work of separation parts the two without letting either relax.", "free_sheet": {"structure": "ZrSe₃ type", "lattice_A": [3.401, 5.006], "ionisation_energy_eV": 5.817, "electron_affinity_eV": 4.702}, "values": {"electron_barrier_eV": 0.167, "hole_barrier_eV": 0.948, "work_function_of_slab_underside_eV": 4.152, "vacuum_level_change_on_adding_sheet_eV": 0.833, "rigid_work_of_separation_J_per_m2": 1.575, "spacing_between_outer_planes_A": 2.391}, "cells": [{"contact_thickness": "4 planes", "contact_strains": [0.0247, -0.0353], "area_A2": 68.1, "weight": 0.5, "values": {"electron_barrier_eV": 0.143, "hole_barrier_eV": 0.973, "work_function_of_slab_underside_eV": 4.135, "vacuum_level_change_on_adding_sheet_eV": 0.816, "rigid_work_of_separation_J_per_m2": 1.643, "spacing_between_outer_planes_A": 2.385}, "largest_force_eV_per_A": 0.017, "structure_from_learned_potential": {"cell_A": [[0.0, 5.006, 0.0], [-13.604, 0.0, 0.0], [0.0, 0.0, 29.107]], "symbols": ["Ti", "Ti", "S", "S", "S", "S", "S", "S", "Ti", "Ti", "S", "S", "S", "S", "S", "S", "Ti", "Ti", "S", "S", "S", "S", "S", "S", "Ti", "Ti", "S", "S", "S", "S", "S", "S", "Al", "Al", "Al", "Al", "Al", "Al", "Al", "Al", "Al", "Al", "Al", "Al", "Al", "Al", "Al", "Al", "Al", "Al", "Al", "Al", "Al", "Al", "Al", "Al", "Al", "Al", "Al", "Al", "Al", "Al", "Al", "Al", "Al", "Al", "Al", "Al", "Al", "Al", "Al", "Al"], "positions_A": [[-13.912, 3.814, 20.616], [-12.212, 6.339, 17.88], [-13.889, 5.092, 16.467], [-12.215, 4.831, 22.1], [-13.959, 7.576, 16.422], [-12.211, 7.798, 22.103], [-13.909, 6.32, 19.658], [-12.213, 3.814, 18.843], [-10.512, 3.816, 20.616], [-8.81, 6.325, 17.883], [-10.54, 5.091, 16.468], [-8.819, 4.841, 22.103], [-10.459, 7.575, 16.434], [-8.806, 7.808, 22.099], [-10.515, 6.32, 19.658], [-8.81, 3.829, 18.852], [-7.11, 3.835, 20.617], [-5.409, 6.316, 17.885], [-7.16, 5.073, 16.423], [-5.412, 4.849, 22.107], [-7.086, 7.556, 16.467], [-5.41, 7.816, 22.097], [-7.107, 6.335, 19.659], [-5.41, 3.842, 18.845], [-3.709, 3.834, 20.616], [-2.006, 6.329, 17.882], [-3.658, 5.075, 16.435], [-2.006, 4.839, 22.103], [-3.736, 7.56, 16.468], [-2.014, 7.806, 22.099], [-3.711, 6.335, 19.658], [-2.008, 3.827, 18.852], [-1.346, 2.57, 14.054], [-0.008, 0.072, 14.063], [-4.078, 2.52, 14.065], [-2.743, 0.05, 14.068], [-6.807, 2.517, 14.059], [-5.446, 0.022, 13.887], [-9.541, 2.566, 14.067], [-8.145, 0.047, 14.055], [-12.248, 2.587, 13.893], [-10.879, 0.07, 14.068], [0.0, 3.337, 11.647], [-12.244, 0.834, 11.647], [-2.721, 3.337, 11.647], [-1.36, 0.834, 11.647], [-5.442, 3.337, 11.647], [-4.081, 0.834, 11.647], [-8.162, 3.337, 11.647], [-6.802, 0.834, 11.647], [-10.883, 3.337, 11.647], [-9.523, 0.834, 11.647], [-12.244, 4.172, 9.331], [-10.883, 1.669, 9.331], [-1.36, 4.172, 9.331], [0.0, 1.669, 9.331], [-4.081, 4.172, 9.331], [-2.721, 1.669, 9.331], [-6.802, 4.172, 9.331], [-5.442, 1.669, 9.331], [-9.523, 4.172, 9.331], [-8.162, 1.669, 9.331], [-10.883, 0.0, 7.0], [-9.523, 2.503, 7.0], [0.0, 0.0, 7.0], [-12.244, 2.503, 7.0], [-2.721, 0.0, 7.0], [-1.36, 2.503, 7.0], [-5.442, 0.0, 7.0], [-4.081, 2.503, 7.0], [-8.162, 0.0, 7.0], [-6.802, 2.503, 7.0]]}, "structure_after_dft": {"cell_A": [[0.0, 5.006, 0.0], [-13.604, 0.0, 0.0], [0.0, 0.0, 29.107]], "symbols": ["Ti", "Ti", "S", "S", "S", "S", "S", "S", "Ti", "Ti", "S", "S", "S", "S", "S", "S", "Ti", "Ti", "S", "S", "S", "S", "S", "S", "Ti", "Ti", "S", "S", "S", "S", "S", "S", "Al", "Al", "Al", "Al", "Al", "Al", "Al", "Al", "Al", "Al", "Al", "Al", "Al", "Al", "Al", "Al", "Al", "Al", "Al", "Al", "Al", "Al", "Al", "Al", "Al", "Al", "Al", "Al", "Al", "Al", "Al", "Al", "Al", "Al", "Al", "Al", "Al", "Al", "Al", "Al"], "positions_A": [[-13.914, 3.802, 20.54], [-12.216, 6.344, 17.821], [-13.895, 5.088, 16.437], [-12.215, 4.826, 22.029], [-13.954, 7.562, 16.379], [-12.214, 7.793, 22.041], [-13.912, 6.311, 19.601], [-12.215, 3.8, 18.779], [-10.515, 3.804, 20.54], [-8.815, 6.318, 17.829], [-10.539, 5.088, 16.435], [-8.819, 4.835, 22.034], [-10.475, 7.561, 16.384], [-8.808, 7.803, 22.035], [-10.518, 6.312, 19.6], [-8.814, 3.816, 18.787], [-7.112, 3.827, 20.54], [-5.414, 6.293, 17.82], [-7.155, 5.07, 16.386], [-5.412, 4.844, 22.04], [-7.095, 7.547, 16.434], [-5.412, 7.812, 22.03], [-7.11, 6.327, 19.599], [-5.413, 3.83, 18.781], [-3.712, 3.826, 20.539], [-2.01, 6.321, 17.829], [-3.67, 5.07, 16.391], [-2.006, 4.834, 22.034], [-3.734, 7.547, 16.432], [-2.016, 7.802, 22.036], [-3.716, 6.326, 19.599], [-2.011, 3.814, 18.787], [-1.336, 2.53, 14.04], [-0.005, 0.019, 14.054], [-4.071, 2.491, 14.053], [-2.74, 0.003, 14.046], [-6.806, 2.489, 14.053], [-5.44, -0.016, 13.927], [-9.541, 2.527, 14.044], [-8.138, 0.002, 14.042], [-12.242, 2.541, 13.93], [-10.872, 0.018, 14.054], [0.0, 3.337, 11.691], [-12.244, 0.834, 11.691], [-2.721, 3.337, 11.691], [-1.36, 0.834, 11.691], [-5.442, 3.337, 11.691], [-4.081, 0.834, 11.691], [-8.162, 3.337, 11.691], [-6.802, 0.834, 11.691], [-10.883, 3.337, 11.691], [-9.523, 0.834, 11.691], [-12.244, 4.172, 9.392], [-10.883, 1.669, 9.392], [-1.36, 4.172, 9.392], [0.0, 1.669, 9.392], [-4.081, 4.172, 9.392], [-2.721, 1.669, 9.392], [-6.802, 4.172, 9.392], [-5.442, 1.669, 9.392], [-9.523, 4.172, 9.392], [-8.162, 1.669, 9.392], [-10.883, 0.0, 7.076], [-9.523, 2.503, 7.076], [0.0, 0.0, 7.076], [-12.244, 2.503, 7.076], [-2.721, 0.0, 7.076], [-1.36, 2.503, 7.076], [-5.442, 0.0, 7.076], [-4.081, 2.503, 7.076], [-8.162, 0.0, 7.076], [-6.802, 2.503, 7.076]]}}, {"contact_thickness": "5 planes", "contact_strains": [0.0247, -0.0353], "area_A2": 68.1, "weight": 0.5, "values": {"electron_barrier_eV": 0.191, "hole_barrier_eV": 0.924, "work_function_of_slab_underside_eV": 4.168, "vacuum_level_change_on_adding_sheet_eV": 0.851, "rigid_work_of_separation_J_per_m2": 1.507, "spacing_between_outer_planes_A": 2.396}, "largest_force_eV_per_A": 0.017, "structure_from_learned_potential": {"cell_A": [[0.0, 5.006, 0.0], [-13.604, 0.0, 0.0], [0.0, 0.0, 31.437]], "symbols": ["Ti", "Ti", "S", "S", "S", "S", "S", "S", "Ti", "Ti", "S", "S", "S", "S", "S", "S", "Ti", "Ti", "S", "S", "S", "S", "S", "S", "Ti", "Ti", "S", "S", "S", "S", "S", "S", "Al", "Al", "Al", "Al", "Al", "Al", "Al", "Al", "Al", "Al", "Al", "Al", "Al", "Al", "Al", "Al", "Al", "Al", "Al", "Al", "Al", "Al", "Al", "Al", "Al", "Al", "Al", "Al", "Al", "Al", "Al", "Al", "Al", "Al", "Al", "Al", "Al", "Al", "Al", "Al", "Al", "Al", "Al", "Al", "Al", "Al", "Al", "Al", "Al", "Al"], "positions_A": [[-20.087, 3.837, 22.948], [-18.385, 6.329, 20.214], [-20.037, 5.075, 18.758], [-18.384, 4.842, 24.434], [-20.109, 7.559, 18.798], [-18.391, 7.81, 24.43], [-20.089, 6.338, 21.99], [-18.386, 3.831, 21.183], [-16.685, 3.817, 22.947], [-14.984, 6.344, 20.21], [-16.658, 5.093, 18.799], [-14.988, 4.834, 24.43], [-16.736, 7.578, 18.76], [-14.985, 7.8, 24.433], [-16.682, 6.323, 21.988], [-14.985, 3.817, 21.174], [-13.285, 3.817, 22.946], [-11.584, 6.333, 20.213], [-13.309, 5.098, 18.798], [-11.592, 4.842, 24.433], [-13.235, 7.581, 18.756], [-11.579, 7.809, 24.43], [-13.288, 6.323, 21.988], [-11.584, 3.831, 21.182], [-9.883, 3.836, 22.947], [-8.181, 6.319, 20.215], [-9.936, 5.081, 18.761], [-8.186, 4.852, 24.438], [-9.855, 7.563, 18.799], [-8.183, 7.818, 24.428], [-9.88, 6.338, 21.989], [-8.182, 3.844, 21.176], [-1.363, 2.591, 16.219], [0.004, 0.076, 16.394], [-4.068, 2.57, 16.39], [-2.73, 0.074, 16.397], [-6.8, 2.519, 16.39], [-5.465, 0.05, 16.388], [-9.529, 2.524, 16.394], [-8.166, 0.023, 16.211], [-12.263, 2.575, 16.387], [-10.867, 0.055, 16.391], [0.0, 3.337, 13.976], [-12.244, 0.834, 13.976], [-2.721, 3.337, 13.976], [-1.36, 0.834, 13.976], [-5.442, 3.337, 13.976], [-4.081, 0.834, 13.976], [-8.162, 3.337, 13.976], [-6.802, 0.834, 13.976], [-10.883, 3.337, 13.976], [-9.523, 0.834, 13.976], [-12.244, 4.172, 11.653], [-10.883, 1.669, 11.653], [-1.36, 4.172, 11.653], [0.0, 1.669, 11.653], [-4.081, 4.172, 11.653], [-2.721, 1.669, 11.653], [-6.802, 4.172, 11.653], [-5.442, 1.669, 11.653], [-9.523, 4.172, 11.653], [-8.162, 1.669, 11.653], [-10.883, 0.0, 9.336], [-9.523, 2.503, 9.336], [0.0, 0.0, 9.336], [-12.244, 2.503, 9.336], [-2.721, 0.0, 9.336], [-1.36, 2.503, 9.336], [-5.442, 0.0, 9.336], [-4.081, 2.503, 9.336], [-8.162, 0.0, 9.336], [-6.802, 2.503, 9.336], [-9.523, 0.834, 7.0], [-8.162, 3.337, 7.0], [-12.244, 0.834, 7.0], [-10.883, 3.337, 7.0], [-1.36, 0.834, 7.0], [0.0, 3.337, 7.0], [-4.081, 0.834, 7.0], [-2.721, 3.337, 7.0], [-6.802, 0.834, 7.0], [-5.442, 3.337, 7.0]]}, "structure_after_dft": {"cell_A": [[0.0, 5.006, 0.0], [-13.604, 0.0, 0.0], [0.0, 0.0, 31.437]], "symbols": ["Ti", "Ti", "S", "S", "S", "S", "S", "S", "Ti", "Ti", "S", "S", "S", "S", "S", "S", "Ti", "Ti", "S", "S", "S", "S", "S", "S", "Ti", "Ti", "S", "S", "S", "S", "S", "S", "Al", "Al", "Al", "Al", "Al", "Al", "Al", "Al", "Al", "Al", "Al", "Al", "Al", "Al", "Al", "Al", "Al", "Al", "Al", "Al", "Al", "Al", "Al", "Al", "Al", "Al", "Al", "Al", "Al", "Al", "Al", "Al", "Al", "Al", "Al", "Al", "Al", "Al", "Al", "Al", "Al", "Al", "Al", "Al", "Al", "Al", "Al", "Al", "Al", "Al"], "positions_A": [[-20.086, 3.828, 22.878], [-18.384, 6.318, 20.168], [-20.043, 5.076, 18.729], [-18.379, 4.835, 24.376], [-20.106, 7.543, 18.768], [-18.389, 7.804, 24.377], [-20.088, 6.33, 21.94], [-18.384, 3.816, 21.126], [-16.683, 3.804, 22.877], [-14.983, 6.342, 20.161], [-16.659, 5.092, 18.769], [-14.984, 4.824, 24.372], [-16.726, 7.555, 18.726], [-14.983, 7.793, 24.381], [-16.681, 6.309, 21.94], [-14.983, 3.799, 21.117], [-13.284, 3.803, 22.877], [-11.584, 6.321, 20.168], [-13.306, 5.094, 18.769], [-11.588, 4.834, 24.375], [-13.243, 7.556, 18.722], [-11.577, 7.804, 24.377], [-13.286, 6.309, 21.94], [-11.583, 3.815, 21.126], [-9.882, 3.827, 22.878], [-8.181, 6.297, 20.162], [-9.926, 5.078, 18.733], [-8.182, 4.845, 24.38], [-9.859, 7.544, 18.767], [-8.181, 7.814, 24.373], [-9.879, 6.329, 21.94], [-8.181, 3.832, 21.119], [-1.36, 2.56, 16.262], [0.009, 0.023, 16.375], [-4.057, 2.537, 16.374], [-2.732, 0.022, 16.376], [-6.794, 2.493, 16.378], [-5.466, 0.006, 16.369], [-9.532, 2.495, 16.379], [-8.162, -0.008, 16.259], [-12.268, 2.54, 16.371], [-10.859, 0.007, 16.373], [0.0, 3.337, 14.005], [-12.244, 0.834, 14.005], [-2.721, 3.337, 14.005], [-1.36, 0.834, 14.005], [-5.442, 3.337, 14.005], [-4.081, 0.834, 14.005], [-8.162, 3.337, 14.005], [-6.802, 0.834, 14.005], [-10.883, 3.337, 14.005], [-9.523, 0.834, 14.005], [-12.244, 4.172, 11.69], [-10.883, 1.669, 11.69], [-1.36, 4.172, 11.69], [0.0, 1.669, 11.69], [-4.081, 4.172, 11.69], [-2.721, 1.669, 11.69], [-6.802, 4.172, 11.69], [-5.442, 1.669, 11.69], [-9.523, 4.172, 11.69], [-8.162, 1.669, 11.69], [-10.883, 0.0, 9.387], [-9.523, 2.503, 9.387], [0.0, 0.0, 9.387], [-12.244, 2.503, 9.387], [-2.721, 0.0, 9.387], [-1.36, 2.503, 9.387], [-5.442, 0.0, 9.387], [-4.081, 2.503, 9.387], [-8.162, 0.0, 9.387], [-6.802, 2.503, 9.387], [-9.523, 0.834, 7.049], [-8.162, 3.337, 7.049], [-12.244, 0.834, 7.049], [-10.883, 3.337, 7.049], [-1.36, 0.834, 7.049], [0.0, 3.337, 7.049], [-4.081, 0.834, 7.049], [-2.721, 3.337, 7.049], [-6.802, 0.834, 7.049], [-5.442, 3.337, 7.049]]}}], "notes_on_the_results": {"notes": ["in the slab's own method the sheet's conduction edge lies at −0.20 eV from the Fermi level, so with 0.1 eV of smearing electrons enter that band and hold the Fermi level there; the electron barrier uses HSE06's edge with its spin–orbit shift, which lies at +0.37 eV from that one", "a bond in the sheet has changed by over 10%, so the barriers only say where the free sheet's edges would lie"]}, "run_times": ["starting structure from the learned potential PET-MAD, 2 runs (72 to 82 atoms): 50 to 68 s each on 16 vCPUs (AMD EPYC).", "r²SCAN+rVV10 relaxation in our DFT code, 2 runs (72 to 82 atoms): 149 to 158 s each on 16 vCPUs (AMD EPYC).", "r²SCAN+rVV10 single point in our DFT code, 2 runs (72 to 82 atoms): 68 to 70 s each on 60 vCPUs (AMD EPYC).", "r²SCAN+rVV10 single points on the whole and its two parts in our DFT code, 2 runs (72 to 82 atoms): 85 to 109 s each on 16 vCPUs (AMD EPYC).", "single point in r²SCAN+rVV10, in our DFT code (40 atoms): 37 s on 8 vCPUs (AMD EPYC).", "single point in r²SCAN+rVV10, in our DFT code (50 atoms): 21 s on 16 vCPUs (AMD EPYC)."]}